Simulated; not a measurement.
{"formula": "GaSb", "space_group": "F-43m", "property": "a dopant's or impurity's charge states, levels and formation energy", "of": {"defect": "interstitial Mn"}, "series": ["Guests between the atoms in GaSb (F-43m)", "Mn between the atoms in different crystals"], "results": {"r²SCAN+rVV10": {"method": {"name": "r²SCAN+rVV10 supercell at one k-point, searched from several starting structures in PBEsol, with more supplied afterwards, corrected for its size, and set against HSE06's band edges, with the energies of the states that are stable or nearly so from a larger supercell of 128 atoms", "program": "VASP 6.6.1 for the supercells and the alignment of the band edges, and our DFT code for the host's permittivities, gap in HSE06 and competing phases, with our own scripts for the search, the relaxations and the size correction", "known_error": "As it's run here, against 10 measured levels of interstitials (all in Si or Ge), this method was 0.08 eV off on average, or 7% of the gap (18% at worst), where guessing mid-gap is 27% off. Any that it didn't find in the gap (2) count as at its edge. That passed our mark. The tests of the method as it's run here weren't blind: the calculation, and our rules for which values count, were refined after results on those cases had been seen, though nothing was fitted to them. Formation energies were checked only for 8 interstitial 3d metals in Si, and were 0.43 eV (16%) from measured ones on average, and mostly too low.", "formation_energies": "They are VASP's, all shifted by under 0.01 eV, which is our DFT code's difference from it on single points at a charge of 0, each with its own elements. That is because VASP's PAW files here are lighter."}, "values": {"host_band_gap_in_HSE06_eV": 0.88, "stable_charges": [2, 0], "further_charges_may_be_stable": true, "transition_levels": [{"charges": "+2/0", "above_valence_band_eV": 0.39, "below_conduction_band_eV": 0.49}], "formation_energy_with_fermi_level_at_valence_band_top_eV": {"+2": 1.19, "+1": 1.64, "0": 1.97, "-1": 3.08, "-2": 4.61}, "formation_energy_with_fermi_level_in_mid_gap_eV": 1.97, "growth_for_these_energies": {"favours_the_defect": "most", "chemical_potentials_from_elements_at_0_K_eV": {"Mn": -0.41}, "in_equilibrium_with": ["solid MnSb from the Materials Project", "solid MnGa from the Materials Project"]}, "unpaired_electrons": {"+2": 5, "0": 5}}, "bader_charges": {"method": "Bader's partition of r²SCAN+rVV10's density in our DFT code, on VASP's structures and spins, in units of e. They are usually much smaller than formal charges.", "by_the_cell's_charge": {"+2": {"guest": 0.88, "nearest_neighbours": [{"element": "Ga", "count": 4, "mean_charge": 0.26, "in_the_perfect_crystal": 0.37}, {"element": "Sb", "count": 5, "mean_charge": -0.39, "in_the_perfect_crystal": -0.37}]}, "0": {"guest": 0.67, "nearest_neighbours": [{"element": "Ga", "count": 1, "mean_charge": 0.19, "in_the_perfect_crystal": 0.37}, {"element": "Sb", "count": 4, "mean_charge": -0.48, "in_the_perfect_crystal": -0.37}]}}}, "second_code": {"method": "Our DFT code repeated the stable states in r²SCAN+rVV10 as single points on VASP's structures and spins, with its own PAW files and its own energies of the elements. It then searched each for a lower electronic state, with the spin free and the atoms held. The structures, the band edges, any change in a larger supercell and any hydrogen-like estimate are taken from the first calculation, so those aren't checked.", "levels_above_valence_band": {"(+2/0)": {"VASP_eV": 0.39, "dft_eV": 0.41, "difference_as_percent_of_the_gap": 1.7}}, "formation_energy_from_the_elements_in_mid_gap": {"VASP_eV": 1.56, "dft_eV": 1.56, "difference_as_percent": -0.1}, "search_by_charge": {"+2": "It found no state more than 0.05 eV lower.", "0": "It found no state more than 0.05 eV lower."}}}, "HSE06": {"method": {"name": "HSE06 supercell at one k-point, with the atoms relaxed from where r²SCAN+rVV10 left them after a search in PBEsol, and from the structures that were supplied afterwards, and corrected for its size, with r²SCAN+rVV10's changes of energy in a larger supercell of 128 atoms", "program": "Our DFT code, after the semilocal runs in VASP 6.6.1, with our own scripts for the search, the relaxations and the size correction", "known_error": "As it's run here, against 9 measured levels of interstitials (all in Si or Ge), this method was 0.13 eV off on average, or 12% of the gap (28% at worst), where guessing mid-gap is 26% off. Any that it didn't find in the gap (2) count as at its edge. That missed our pass mark, since it lacked over a fifth of the levels. It gave no value for 1 more. The tests of the method as it's run here weren't blind: the calculation, and our rules for which values count, were refined after results on those cases had been seen, though nothing was fitted to them."}, "values": {"host_band_gap_eV": 0.88, "stable_charges": [2, 0], "transition_levels": [{"charges": "+2/0", "above_valence_band_eV": 0.44, "below_conduction_band_eV": 0.44}]}}, "DD-RSH-CAM": {"method": {"name": "DD-RSH-CAM supercell at one k-point, with the atoms relaxed from where r²SCAN+rVV10 left them after a search in PBEsol, and also from where the other hybrid did, and from the structures that were supplied afterwards, and corrected for its size, with r²SCAN+rVV10's changes of energy in a larger supercell of 128 atoms", "program": "Our DFT code, after the semilocal runs in VASP 6.6.1, with our own scripts for the search, the relaxations and the size correction", "known_error": "As it's run here, against 9 measured levels of interstitials (all in Si or Ge), this method was 0.23 eV off on average, or 20% of the gap (54% at worst), and mostly too high, where guessing mid-gap is 26% off. Any that it didn't find in the gap (2) count as at its edge. That missed our pass mark, since it lacked over a fifth of the levels. It gave no value for 1 more. The tests of the method as it's run here weren't blind: the calculation, and our rules for which values count, were refined after results on those cases had been seen, though nothing was fitted to them."}, "values": {"host_band_gap_eV": 1.01, "stable_charges": [2, 0], "transition_levels": [{"charges": "+2/0", "above_valence_band_eV": 0.51, "below_conduction_band_eV": 0.51}]}}}, "formation_energy_from_the_elements_in_mid_gap": {"about": "The guest comes from its element at 0 K, and any atom that it replaces returns to its own, so no compound limits their chemical potentials. The Fermi level is in the middle of HSE06's gap, and each method has its own lowest charge there. The elements have r²SCAN's structures and magnetic orders in each method, but for weak moments and moves worth under 0.05 eV, and any change that r²SCAN found in a larger supercell is added in each, except as the notes on HSE06 say. Unless it's noted otherwise, the r²SCAN and rev-vdW-DF2 values are VASP's, shifted by our DFT code's difference from it on single points in r²SCAN. The HSE06 value comes from the same code and supercells as its levels, with no dispersion forces. The rev-vdW-DF2 value comes from single points in VASP on r²SCAN's structures and spins, at each charge within 0.5 eV of the lowest in r²SCAN. HSE06's and rev-vdW-DF2's formation energies haven't been checked against measurements. HSE06's value rests on elemental Mn, and a hybrid is poorly suited to a magnetic metal.", "r²SCAN+rVV10": {"program": "VASP, shifted towards our DFT code", "charge": 0, "energy_eV": 1.56}, "HSE06": {"program": "our DFT code", "charge": 0, "energy_eV": 1.13, "by_charge_with_fermi_level_at_valence_band_top_eV": {"+2": 0.25, "0": 1.13}}, "rev-vdW-DF2": {"program": "VASP, shifted towards our DFT code", "charge": 0, "energy_eV": 1.91}, "agreement": {"on_the_sign": "they agree", "spread_eV": 0.78, "spread_as_percent_of_the_mean_size": 51}}, "explaining_quantities": {"about": "These are for the first supercell, and the charges that came out stable, except those whose energy is only an estimate. Each functional relaxes from the last one's structure, and stops once it's predicted to gain under 8 meV more (16 in r²SCAN, after its first step), so distances may be a few hundredths of an Å off its own minimum, or still the last one's. One k-point can split bonds that should be equal, by as much as 6% for a soft centre in a narrow gap, and so a splitting of that size doesn't show a real distortion. A guest's move off its site may be false too. Orbitals are Kohn–Sham ones at the supercell's one k-point, which misses the band edges, and count from that functional's own valence-band top with no correction for the cell's charge, so they aren't transition levels. The nearest atoms needn't all be bonded.", "host_band_edges_on_r²SCAN+rVV10's_structure_with_the_mean_potentials_aligned": {"r²SCAN+rVV10": {"valence_band_top_eV": 0.0, "conduction_band_bottom_eV": 0.5}, "HSE06": {"valence_band_top_eV": -0.2, "conduction_band_bottom_eV": 0.67}}, "host_static_permittivity_in_r²SCAN_principal_values": [16.3, 16.3, 16.3], "r²SCAN+rVV10": {"moments_and_shares": "within VASP's atomic spheres", "by_charge": {"+2": {"nearest_atoms_Å": {"Ga": [2.66, 2.7, 2.79, 2.84], "Sb": [2.95, 2.99, 3.07, 3.08, 3.16, 3.25]}, "largest_move_of_a_host_atom_Å": 0.14, "the_cell's_moment_μB": 5, "moment_on_the_guest_μB": 4.21, "highest_filled_orbital": {"eV": -0.2, "percent_on_the_guest": 1}, "lowest_empty_orbital": {"eV": 0.58, "percent_on_the_guest": 67}}, "0": {"nearest_atoms_Å": {"Ga": [2.54], "Sb": [2.61, 2.68, 2.68, 2.7]}, "largest_move_of_a_host_atom_Å": 2.58, "the_cell's_moment_μB": 5, "moment_on_the_guest_μB": 4.03, "highest_filled_orbital": {"eV": -0.02, "percent_on_the_guest": 8}, "lowest_empty_orbital": {"eV": 0.88, "percent_on_the_guest": 27}}}}, "HSE06": {"moments_and_shares": "Hirshfeld's and Voronoi's, in our DFT code", "by_charge": {"+2": {"nearest_atoms_Å": {"Ga": [2.69, 2.73, 2.8, 2.85], "Sb": [2.97, 3.01, 3.07, 3.07, 3.14, 3.21]}, "largest_move_of_a_host_atom_Å": 0.15, "the_cell's_moment_μB": 5, "moment_on_the_guest_μB": 4.42, "highest_filled_orbital": {"eV": -0.26, "percent_on_the_guest": 1}, "lowest_empty_orbital": {"eV": 1.12, "percent_on_the_guest": 18}}, "0": {"nearest_atoms_Å": {"Ga": [2.57], "Sb": [2.63, 2.71, 2.71, 2.73]}, "largest_move_of_a_host_atom_Å": 2.58, "the_cell's_moment_μB": 5, "moment_on_the_guest_μB": 4.37, "highest_filled_orbital": {"eV": -0.11, "percent_on_the_guest": 4}, "lowest_empty_orbital": {"eV": 1.35, "percent_on_the_guest": 13}}}}, "DD-RSH-CAM": {"moments_and_shares": "Hirshfeld's and Voronoi's, in our DFT code", "by_charge": {"+2": {"nearest_atoms_Å": {"Ga": [2.75, 2.77, 2.82, 2.85], "Sb": [3.02, 3.04, 3.07, 3.07, 3.11, 3.14]}, "largest_move_of_a_host_atom_Å": 0.16, "the_cell's_moment_μB": 5, "moment_on_the_guest_μB": 4.61, "highest_filled_orbital": {"percent_on_the_guest": 0}, "lowest_empty_orbital": {"eV": 1.04, "percent_on_the_guest": 19}}, "0": {"nearest_atoms_Å": {"Sb": [2.63, 2.76, 2.76, 2.77], "Ga": [2.66]}, "largest_move_of_a_host_atom_Å": 2.58, "the_cell's_moment_μB": 5, "moment_on_the_guest_μB": 4.63, "highest_filled_orbital": {"eV": -0.11, "percent_on_the_guest": 3}, "lowest_empty_orbital": {"eV": 1.44, "percent_on_the_guest": 6}}}}}, "structure": {"host": {"relaxed_in": "r²SCAN+rVV10", "relaxed_by": "our DFT code", "cell": {"a": 6.105}, "sites": [["Ga", "4a", 0, 0, 0], ["Sb", "4c", 0.25, 0.25, 0.25]], "starting_structure": "a calculated one from the Materials Project"}, "defect_in_r²SCAN+rVV10": {"supercell_vectors_Å": [[9.157, 0.0, -9.157], [0.0, 9.157, -9.157], [9.157, 9.157, 0.0]], "the_16_nearest_atoms_from_the_guest_by_charge_Å": {"+2": [["Ga", 1.61, -1.45, -1.53], ["Ga", -1.58, -1.43, 1.67], ["Ga", -1.58, 1.77, -1.47], ["Ga", 1.55, 1.72, 1.64], ["Sb", 0.0, -2.95, 0.06], ["Sb", -0.01, 0.15, -2.99], ["Sb", 3.07, 0.14, 0.08], ["Sb", -3.08, 0.15, 0.08], ["Sb", 0.0, 0.14, 3.16], ["Sb", 0.0, 3.25, 0.08], ["Ga", -1.56, -4.46, -1.49], ["Ga", -1.56, -1.4, -4.51], ["Ga", 1.56, -4.45, 1.63], ["Ga", -4.59, -1.4, -1.48], ["Ga", 1.55, 1.7, -4.5], ["Ga", 4.59, -1.41, 1.63]], "0": [["Ga", -1.49, -1.43, -1.49], ["Sb", 1.48, 1.57, 1.47], ["Sb", 1.59, -1.48, -1.58], ["Sb", -1.58, -1.48, 1.59], ["Sb", -1.51, 1.65, -1.51], ["Ga", 3.02, 0.1, 3.01], ["Ga", -0.02, -2.99, 3.06], ["Ga", 3.07, -2.99, -0.02], ["Ga", 0.0, 3.09, 3.0], ["Ga", 3.01, 3.09, -0.01], ["Ga", -3.08, 0.08, 3.07], ["Ga", 3.07, 0.08, -3.09], ["Ga", -3.13, -3.05, 0.09], ["Ga", 0.09, -3.04, -3.14], ["Ga", -3.09, 0.2, -3.1], ["Ga", -3.06, 3.14, -0.01]]}}}, "notes": {"on all the methods": ["Charges from +5 to −3 were calculated, in a supercell of 54 atoms whose images lie 12.9 Å apart. There, at one mean-value k-point, away from Γ, VASP relaxed 145 defect structures with PBEsol, and then, with r²SCAN+rVV10, the best at each charge that the defect held. A relaxation stops, often at its first step in the second functional, once it is predicted to gain under 4 meV more in the first or 8 meV in the second (16 after its first step), and that gain is counted. One that runs out of steps may have up to 50 meV left. The size correction (after Kumagai and Oba) uses a static permittivity of 16.3. Across a direct gap of only 0.53 eV that permittivity may be too large, and so the correction too small. Of the structures in PBEsol, 76 began from random places, at charges of +2, +1, 0 and −1, and three of these came to no usable end. An earlier best structure at each such charge was also relaxed further in PBEsol, towards a tolerance of 0.2 meV. Where PBEsol left other forms near the best there, the lowest few were relaxed in r²SCAN+rVV10 too. Last, four in PBEsol began from the best structure of a nearby charge. That stage, with its finds carried to nearby charges, lowered the first supercell's own state by 0.07 eV at +2, 0.82 eV at −1 and 0.89 eV at −2. Since the first supercell's size can decide between close structures, one more of them, at a charge of +1, was relaxed in r²SCAN+rVV10 in a larger one too. No clearly lower state came of that. After all that, one more structure was supplied, since other runs of ours suggested a lower state or a further stable charge. At 0 there was one that we had reached by relaxations, at this charge or others, from a structure that our searches by DFT had found for another guest in this crystal. That one was relaxed in r²SCAN+rVV10 in the first supercell and, if it was sound there, in the larger one, which decides. That lowered r²SCAN+rVV10's own state by 0.60 eV at 0. Each form that we had reached so was also tried in PBEsol at any nearby charge where it seemed promising, and only the best were supplied.", "But for what was supplied, only its likeliest places and some random ones were calculated, so a lower one may have been missed.", "A guest that takes a host atom's site, and leaves that atom between the others, can count as this defect too, but the search often misses such forms. The values aren't compared with those of the two as separate defects, which may cost less.", "At a charge of 0 it has in effect taken one Ga's site in the first supercell, so the atom without a site is the host's.", "Only the nearest neighbours are listed, so longer bonds may be left out.", "Every value leaves out spin–orbit coupling, which in r²SCAN+rVV10 narrows the host's gap by 0.22 eV (42%).", "The host was relaxed with its symmetry kept. On a coarser k-mesh that both codes took, VASP's gap with the supercell's PAW files differs from our DFT code's in HSE06 by +0.007 eV (+0.8%), and in DD-RSH-CAM by +0.060 eV (+5.9%). The conduction-band bottom is set by our DFT code's gap, so depths below it from VASP's cells would change by as much against VASP's own.", "DD-RSH-CAM's share of exact exchange comes from the electronic permittivity in r²SCAN, and wasn't made self-consistent. Fitted to the screening in the random-phase approximation on r²SCAN's bands, its inverse range is 1.16 Å⁻¹.", "The search can still miss a lower structure. In 91 settled defects of a random sample, twelve further random starting structures at each charge that they held lowered the least energy at some Fermi level by over 0.1 eV in 11, in r²SCAN's first supercell. The median of those falls was 0.4 eV (17% of the gap), and the largest 1.9 eV. Counting unstable charges too, 27 of 424 states fell by over 0.1 eV. This record's search had one more round than was tested there, and how often that still misses a structure wasn't measured.", "At a charge of +2, the search's last stage replaced its earlier state, for a gain of under 0.5 eV. That earlier state could still be the lower in a larger supercell or a hybrid.", "These energies rest on one k-point, even in the larger supercell. ", "To scale any error here, 0.1 eV is 11% of this crystal's gap in HSE06. The tests and other runs of ours that the methods' notes cite mostly used earlier builds of the programs."], "on r²SCAN+rVV10": ["Aligned by the mean electrostatic potential, HSE06's valence-band top lies 0.20 eV below r²SCAN+rVV10's, and its conduction-band bottom 0.18 eV above r²SCAN+rVV10's, whose gap is 0.50 eV with the supercell's settings. Unless it is said below, a deep level stays put while those edges move, so its depth changes by that edge's shift.", "With r²SCAN+rVV10, VASP also relaxed the states that are stable or nearly so in a larger supercell, of 128 atoms whose images lie 17.3 Å apart, and corrected them likewise. That changed their energies by −0.01 eV at +2, +0.04 eV at +1, +0.03 eV at 0 and −0.08 eV at −1. Relaxations with four k-points were also run there, but one of them didn't finish, moved the far atoms too or let a carrier into a band, so these energies are the one k-point's. The results include those changes, while the structures and the relaxation that follows a capture are the first cell's. Any other charge takes the change of the nearest one that was repeated. Counting from the valence-band top, the first cell alone gave (+2/0) at 0.37 eV.", "The level (+2/0) takes more than one electron at once, but there the charge +1 lies 0.05 eV higher, so near that a negative U isn't shown. No negative state was found to be stable in the gap (though the crossing (0/−1) lies only 0.23 eV inside the conduction band).", "At a charge of +2, with five unpaired electrons and 93% of the atoms' spin on one Mn, it has 4 Ga at 2.66 to 2.84 Å and 5 Sb at 2.95 to 3.16 Å. At a charge of 0, with five unpaired electrons and 90% of the atoms' spin on one Mn, it has 1 Ga at 2.54 Å and 4 Sb at 2.61 to 2.70 Å, and one Ga atom has moved 2.6 Å away from it.", "From its element at 0 K, whatever else that would form, it costs 0.41 eV less.", "At a charge of +1 the defect can capture a hole from the valence-band top, which frees 0.44 eV. The atoms then move, by 2.6 amu^½ Å in mass-weighted distance, and give 0.14 eV to phonons, so the emission peaks at 0.30 eV. Of that relaxation, 0.04 eV is the correction for the cell's size, mostly for the ions' polarisation beyond it. The motion and its forces are only those within the cell. By the forces that set off that motion, the phonons' mean energy is 21 meV, and so the Huang–Rhys factor is 6.9. That makes the band 0.13 eV wide at half its height in the cold, and 0.21 eV at 300 K. The two states' parabolas cross 0.16 eV up, which is the classical barrier to capture without light. Any error in HSE06's gap passes into these energies. This capture is at the level (+2/+1), 0.44 eV above the valence-band top and 0.43 eV below the conduction-band bottom. That isn't among the levels above, since the state at a charge of +1 misses being stable by 0.05 eV where it comes nearest. In that state, with four unpaired electrons and 94% of the atoms' spin on one Mn, it has 4 Ga at 2.59 to 2.76 Å and 5 Sb at 3.04 to 3.10 Å. Stiff modes rule the phonons' mean energy, so the Huang–Rhys factor is a lower bound. This isn't the light of a transition within Mn's own d or f shells, which wasn't calculated. In our tests of an earlier version of this method in GaN, emission peaks were 0.15 to 0.9 eV too low, or 4 to 26% of its gap. This capture's relaxation rests on one k-point in the first supercell, and has no usable check on more. ", "Where Mn has a partly filled d or f shell, its levels are less sure, since r²SCAN misplaces such a shell.", "No formation energy is given at a charge of +5, where the spin that lay lowest in PBEsol had some of its charge in a band, so that the one that was kept may be an excited state.", "At a charge of −2, where it isn't stable, the last carriers may be the band's own, which only so small a cell holds near the defect.", "The chemical potentials rest on energies at 0 K in r²SCAN+rVV10, by our DFT code, of the elements, the host and any competing phases, each relaxed within its symmetry and searched for lower magnetic states in small cells. Those phases were picked from lists of known and predicted crystals by earlier calculations and learned potentials' estimates, so one may have been missed. Unmeasured cells that seem to be only the host with a little of the guest weren't counted."], "on HSE06": ["Our DFT code then relaxed the perfect cell and nine of the defect's structures in HSE06, on the same lattice but without dispersion forces. The perfect cell's atoms hardly moved. The valence-band top is the perfect cell's highest level, moved by HSE06's step from its k-point to the true top, and the gap of 0.9 eV is HSE06's by our DFT code.", "At each structure's end our DFT code searched for a lower electronic state, with the net spin free. The atoms were held in that search, so it can miss a state that is lower only once they have moved. At a charge of +5 it found a state 3.70 eV lower, with a net moment of 4.0 μB, which isn't counted, since a carrier is in a band or a wide orbital there, which gains too much by exchange with itself in so small a cell.", "Last, this hybrid relaxed the defect straight from each supplied structure. At 0 that gave the state that counts, whose gain on relaxing is from there.", "With r²SCAN+rVV10, VASP also relaxed the states that are stable or nearly so in a larger supercell, of 128 atoms whose images lie 17.3 Å apart, and corrected them likewise. That changed their energies by −0.01 eV at +2, +0.04 eV at +1, +0.03 eV at 0 and −0.08 eV at −1. Relaxations with four k-points were also run there, but one of them didn't finish, moved the far atoms too or let a carrier into a band, so these energies are the one k-point's. HSE06 wasn't run in that cell, and its energies at those charges are given the same changes. Any other charge takes the change of the nearest one that was repeated. An exception is a charge of −1, where HSE06's energy is changed by +0.02 eV instead. There the larger cell seems to have fallen into a lower form that HSE06's cell already has, and whose gain would otherwise count twice. Relaxed in r²SCAN+rVV10 from HSE06's structure, and corrected likewise, the first cell too ends below its earlier energy, by at least the part that is left out.", "As the Fermi level rises through the gap, the defect's charge goes from +2 to 0. (+2/0) lies 0.44 eV above the valence-band top and 0.44 eV below the conduction-band bottom. It takes more than one electron at once (negative U), and there the charge +1 lies 0.16 eV higher. No negative state was found to be stable in the gap (though the crossing (0/−1) lies only 0.36 eV inside the conduction band).", "Counting from the valence-band top, the study from r²SCAN+rVV10's energies, in the same gap, has (+2/0) at 0.39 eV.", "At a charge of +2, with five unpaired electrons and 88% of the atoms' spin on one Mn, it has 4 Ga at 2.69 to 2.85 Å and 6 Sb at 2.97 to 3.21 Å. At a charge of 0, with five unpaired electrons and 87% of the atoms' spin on one Mn, it has 1 Ga at 2.57 Å and 4 Sb at 2.63 to 2.73 Å, and one Ga atom has moved 2.6 Å away from it.", "The defect's own relaxation in HSE06 gained 0.05 eV at +5, 0.03 eV at +2, 0.02 eV at +1, 0.03 eV at 0, 0.20 eV at −1 and 0.04 eV at −2.", "The following capture's numbers are only for information, and aren't settled, since one of its two states isn't counted as stable. At a charge of +1 the defect can capture a hole from the valence-band top, which frees 0.60 eV. The atoms then move, by 2.7 amu^½ Å in mass-weighted distance, and give 0.18 eV to phonons, so the emission peaks at 0.42 eV. Of that relaxation, 0.05 eV is the correction for the cell's size, mostly for the ions' polarisation beyond it. The motion and its forces are only those within the cell. By the forces that set off that motion, the phonons' mean energy is 21 meV, and so the Huang–Rhys factor is 8.5. That makes the band 0.15 eV wide at half its height in the cold, and 0.23 eV at 300 K. The two states' parabolas cross 0.24 eV up, which is the classical barrier to capture without light. Any error in HSE06's gap passes into these energies. This capture is at the level (+2/+1), 0.60 eV above the valence-band top and 0.28 eV below the conduction-band bottom. That isn't among the levels above, since the state at a charge of +1 misses being stable by 0.16 eV where it comes nearest. In that state, with four unpaired electrons and 92% of the atoms' spin on one Mn, it has 4 Ga at 2.59 to 2.77 Å and 6 Sb at 3.04 to 3.14 Å.", "Where Mn has a partly filled d or f shell, its levels are less sure, since its starting structures and spins come mostly from semilocal functionals, and a hybrid too can misplace such a shell."], "on DD-RSH-CAM": ["Our DFT code then relaxed the perfect cell and ten of the defect's structures in DD-RSH-CAM, on the same lattice but without dispersion forces. The perfect cell's atoms hardly moved. The valence-band top is the perfect cell's highest level, moved by DD-RSH-CAM's step from its k-point to the true top, and the gap of 1.0 eV is DD-RSH-CAM's by our DFT code. DD-RSH-CAM's share of exact exchange falls from 100% at short range to 7% at long range, which is the inverse of the crystal's electronic permittivity, and is half way between at 0.4 Å.", "At each structure's end our DFT code searched for a lower electronic state, with the net spin free. The atoms were held in that search, so it can miss a state that is lower only once they have moved. At a charge of +5 it found a state 5.07 eV lower, with a net moment of 4.0 μB, which isn't counted, since a carrier is in a band or a wide orbital there, which gains too much by exchange with itself in so small a cell.", "At a charge of 0 the defect was also relaxed from the structure and spin that it has in HSE06, which gave no clearly lower state that it holds tightly. Last, this hybrid relaxed the defect straight from each supplied structure. At 0 that gave the state that counts, whose gain on relaxing is from there.", "With r²SCAN+rVV10, VASP also relaxed the states that are stable or nearly so in a larger supercell, of 128 atoms whose images lie 17.3 Å apart, and corrected them likewise. That changed their energies by −0.01 eV at +2, +0.04 eV at +1, +0.03 eV at 0 and −0.08 eV at −1. Relaxations with four k-points were also run there, but one of them didn't finish, moved the far atoms too or let a carrier into a band, so these energies are the one k-point's. DD-RSH-CAM wasn't run in that cell, and its energies at those charges are given the same changes. Any other charge takes the change of the nearest one that was repeated.", "As the Fermi level rises through the gap, the defect's charge goes from +2 to 0. (+2/0) lies 0.51 eV above the valence-band top and 0.51 eV below the conduction-band bottom. It takes more than one electron at once (negative U), and there the charge +1 lies 0.38 eV higher. No negative state was found to be stable in the gap.", "Counting from the valence-band top, the study from r²SCAN+rVV10's energies, in HSE06's gap of 0.9 eV, has (+2/0) at 0.39 eV. That puts (+2/0) 0.49 eV below HSE06's conduction-band bottom.", "At a charge of +2, with five unpaired electrons and 92% of the atoms' spin on one Mn, it has 4 Ga at 2.75 to 2.85 Å and 6 Sb at 3.02 to 3.14 Å. At a charge of 0, with five unpaired electrons and 93% of the atoms' spin on one Mn, it has 4 Sb at 2.63 to 2.77 Å and 1 Ga at 2.66 Å, and one Ga atom has moved 2.6 Å away from it.", "In DD-RSH-CAM some of the charge is in a band at a charge of −1 and −2, so those are left out.", "The defect's own relaxation in DD-RSH-CAM gained 0.24 eV at +5, 0.07 eV at +2, 0.08 eV at +1 and 0.11 eV at 0.", "Where Mn has a partly filled d or f shell, its levels are less sure, since its starting structures and spins come mostly from semilocal functionals, and a hybrid too can misplace such a shell."]}, "run_times": ["HSE06 single point, with a search for lower states, in our DFT code, 2 runs (54 to 55 atoms): 275 to 1,121 s each on 8 vCPUs (AMD EPYC, Intel Xeon).", "HSE06 relaxation, with a search for lower states, in our DFT code, 10 runs (54 to 55 atoms): 132 to 3,008 s each on 8 vCPUs (AMD EPYC, Intel Xeon).", "HSE06 band edges of the host in our DFT code (2 atoms): 5 s on 16 vCPUs (AMD EPYC).", "DD-RSH-CAM single point, with a search for lower states, in our DFT code (54 atoms): 374 s on 8 vCPUs (AMD EPYC).", "DD-RSH-CAM relaxation, with a search for lower states, in our DFT code, 10 runs (54 to 55 atoms): 316 to 5,307 s each on 8 vCPUs (AMD EPYC, Intel Xeon).", "DD-RSH-CAM band edges of the host in our DFT code (2 atoms): 7 s on 16 vCPUs (AMD EPYC).", "HSE06 relaxation, with a search for lower states, in our DFT code (55 atoms): 30 s on one H100.", "DD-RSH-CAM relaxation, with a search for lower states, in our DFT code (55 atoms): 34 s on one H100.", "HSE06 single point of a reference in our DFT code (29 atoms): 716 s on 8 vCPUs (AMD EPYC).", "r²SCAN+rVV10 single point, with a search for lower states, in our DFT code, 3 runs (54 to 55 atoms): 52 to 305 s each on 8 vCPUs (AMD EPYC, Intel Xeon).", "r²SCAN+rVV10 single point of a reference in our DFT code (29 atoms): 79 s on 8 vCPUs (AMD EPYC)."]}